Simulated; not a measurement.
{"formula": "SrTiO3", "space_group": "R-3c", "property": "point defect", "of": {"defect": "Li on Sr's site"}, "method": {"name": "HSE06 supercell at one k-point, with the atoms held where r²SCAN left them after a search in PBEsol, and corrected for its size", "program": "VASP 6.6.1, with our DFT code for the band gap and the permittivities, and pydefect 0.10.1 for the correction", "known_error": "Only two deep acceptors' levels were checked, which were 0.06 and 0.13 eV deeper than measured."}, "notes": ["Charges from +1 to −1 were calculated, in a supercell of 60 atoms whose images lie 9.6 Å apart. There, at one mean-value k-point, away from Γ, VASP relaxed ten defect structures with PBEsol, and then, with r²SCAN, the best at each charge that the defect held. A relaxation stops, often at its first step in the second functional, once it is predicted to gain under 4 meV more in the first or 8 meV in the second, and that gain is counted. One that runs out of steps may have up to 50 meV left. The size correction (after Kumagai and Oba) uses a static permittivity taken as over 200. In our DFT code's perturbation theory with r²SCAN a polar vibration is imaginary, at 92i cm⁻¹, so the crystal has no static permittivity of its own, and that vibration is taken as real and very soft.", "This Li has no valence electron left to give once the defect's charge is −1, so at +1 the further holes are on the host's atoms. Only the nearest neighbours are listed, so longer bonds may be left out.", "In such a compound of Ti, HSE06's gap may be too wide as well as too narrow, and the levels' depths err with it.", "The remaining notes are on the crystal's structure and ground state.", "The gap in r²SCAN is typically 20 to 30% too narrow, by our tests."], "caution": "Some of these results are doubtful; see the notes after them.", "structure": {"cell": {"a": 5.526, "c": 13.518}, "sites": [["Sr", "6a", 0, 0, 0.25], ["Ti", "6b", 0, 0, 0], ["O", "18e", 0.4815, 0, 0.25]], "relaxed_in": "r²SCAN", "starting_structure": "a calculated one from the Open Quantum Materials Database"}, "values": {"host_band_gap_eV": 3.4, "stable_charges": [1, -1], "transition_levels": [{"charges": "+1/-1", "above_valence_band_eV": 0.66, "below_conduction_band_eV": 2.74}]}, "ground_state": {"method": "r²SCAN", "program": "our DFT code", "energy_above_hull_meV_per_atom": 0, "magnetic_order": "none"}, "notes_on_the_results": {"notes": ["By its imaginary polar vibration the perfect crystal would distort at 0 K, and these numbers are for the undistorted form.", "VASP then ran HSE06 on three of the defect's structures and on the perfect cell, with the atoms held. Those are the states that were stable in r²SCAN or might become so, and the hybrid hasn't tested any other charge. The valence-band top is the perfect cell's highest level, moved by r²SCAN's step from its k-point to the true top, and the gap of 3.4 eV is HSE06's by our DFT code.", "As the Fermi level rises through the gap, the defect's charge goes from +1 to −1. (+1/−1) lies 0.66 eV above the valence-band top and 2.74 eV below the conduction-band bottom. It takes more than one electron at once (negative U), and there the charge 0 lies 0.43 eV higher.", "Counting from the valence-band top, the study from r²SCAN's energies, in the same gap, has (+1/−1) at 0.53 eV.", "At a charge of −1, it has 6 O at 2.05 to 3.03 Å, where Sr had 12 O at 2.66 to 2.87 Å (of which 6 O are now 2.90 to 3.62 Å away), and lies 0.9 Å off the site. At a charge of +1, it has 7 O at 2.06 to 2.81 Å, where Sr had 12 O at 2.66 to 2.87 Å (of which 5 O are now 2.99 to 3.53 Å away), and lies 0.7 Å off the site, and one O atom has moved 1.3 Å off its site, and two O have formed a bond of 1.50 Å.", "At a charge of 0, HSE06 leaves a force of 0.8 eV/Å, net of any in the perfect cell, on an atom of a localised state that misses being stable by 0.43 eV, so that state might gain up to some tenths of an eV by relaxing."]}, "run_times": {"this_property": ["Our DFT code, r²SCAN single point, 2 runs (10 atoms): 6 s (4×4×4 k-mesh) and 6 s (7×7×7 k-mesh) on 4 vCPUs (AMD EPYC).", "Our DFT code, HSE06 single point (10 atoms, 4×4×4 k-mesh): 10 s on 16 vCPUs (AMD EPYC).", "Our DFT code, r²SCAN single point with band energies (10 atoms, 243 k-points, bands at 4 k-points): 7 s on 4 vCPUs (AMD EPYC).", "Our DFT code, r²SCAN DFPT Γ-point phonons, permittivity and Born charges with their ground state (10 atoms, 5×5×5 k-mesh, further k-points of its own for the field's response): 19 s on 16 vCPUs (AMD EPYC).", "pydefect, finite-size charge corrections, 28 runs: 1 to 4 s each on 4 vCPUs, summing to 86 s.", "Its runs, timed or not, include those on the perfect crystal, and the semilocal search for the defect's structures."]}}